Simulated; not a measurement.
{"formula": "La3MgIn3", "space_group": "C2/m", "property": "magnetic ground state among collinear orders", "method": {"name": "r²SCAN", "program": "dft", "known_error": "On metals with no moment on V to Ni or in an f shell in our tests, it told rightly whether a magnet has a net moment or is an antiferromagnet in 4 of 7, gave moments to 7 of 18 that have no magnetic order, and made weak magnets' moments several times too large. Its competing phases and elements may have used any of our builds. Put on one zero, their energies agreed within 0.13 meV per atom in nine of ten, but about one magnetic run in fifty ended in another state."}, "notes": ["The moments are spins alone, and a site's is that within a sphere whose radius is about 0.4 of its atom's shortest bond.", "A label such as La1 counts that element's sites, in the structure's order.", "The polarisation is averaged over about 0.1 eV."], "caution": "Some of these results are doubtful; see the notes after them.", "structure": {"cell": {"a": 12.032, "b": 4.895, "c": 15.798, "beta": 109.97}, "sites": [["La", "4i", 0.0288, 0, 0.3789], ["La", "4i", 0.0945, 0, 0.9168], ["La", "4i", 0.243, 0, 0.2206], ["Mg", "4i", 0.2573, 0, 0.5954], ["In", "4i", 0.3742, 0, 0.4502], ["In", "4i", 0.3845, 0, 0.9277], ["In", "4i", 0.4598, 0, 0.7659]], "relaxed_in": "r²SCAN", "starting_structure": "a calculated one from the Alexandria database"}, "values": {"magnetic_order": "ferromagnetic", "kind_of_order_is_decided_in_this_method": true, "net_moment_μB_per_formula_unit": 0.55, "magnetisation_T": 0.029, "site_moments_μB": {"La1": 0.05, "La2": 0.08, "La3": 0.08}, "spin_polarisation_at_fermi_level_percent": 34, "list_of_orders": [{"order": "parallel spins", "energy_meV_per_magnetic_atom": 0}, {"order": "no moments", "energy_meV_per_magnetic_atom": 10.4}]}, "ground_state": {"method": "r²SCAN", "program": "dft", "energy_above_hull_meV_per_atom": 35}, "notes_on_the_results": {"notes": ["By their coarse meshes of k-points, the list's energies can be several meV off.", "DFT often gives a metal weak moments that the real one lacks, so this one's may not be real.", "This is the lowest state found from eight collinear starts. The list's distances and energies, per La, are from rougher runs with fewer k-points, on the structure relaxed from parallel spins. With the two compared states relaxed and with the full k-points, the best other state lies 5.9 meV per La higher."]}}